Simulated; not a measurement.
{"formula": "CeCoIn5", "space_group": "P4/mmm", "property": "the elastic constants, and the bulk, shear and Young's moduli", "method": {"name": "small strains, starting from the crystal as relaxed in LAK", "program": "VASP 6.6.1", "run_in": "LAK", "as_run": ["VASP strained the relaxed crystal, in LAK."], "in_general": "The cell is strained slightly along each independent direction, its atoms are relaxed, and the elastic constants are read from the stresses, in the ground state's own method and magnetic order. The moduli are Hill's means for a dense polycrystal at 0 K. They say how a perfect crystal gives at first, and nothing of when it yields or breaks. Our DFT code, VASP or ABINIT gives the forces and stresses, and our own scripts fit the constants to them. Outside our DFT code they also relax the atoms, and they correct VASP's stress for its cutoff."}, "notes": ["VASP strained the relaxed crystal, in LAK."], "structure": {"cell": {"a": 4.804, "c": 7.616}, "sites": [["Ce", "1a", 0, 0, 0], ["Co", "1b", 0, 0, 0.5], ["In", "1c", 0.5, 0.5, 0], ["In", "4i", 0, 0.5, 0.306]], "relaxed_in": "LAK", "starting_structure": "a measured one from the Crystallography Open Database"}, "values": {"bulk_modulus_in_GPa": null, "shear_modulus_in_GPa": null, "Young's_modulus_in_GPa": null}, "notes_on_the_results": {"notes": ["Stiffness: no result. A strained cell's calculation didn't finish."]}, "run_times": {"this_calculation": ["The learned potential PET-OMat, finite-difference Hessian to precondition DFT's relaxation (14 atoms): 13 s on 4 vCPUs (AMD EPYC).", "VASP, LAK relaxation in a fixed cell for the elastic constants, unfinished (14 atoms, 648 k-points, spin-polarised): 5.0 h on 32 vCPUs (AMD EPYC).", "Together these used 160 vCPU-hours."]}}